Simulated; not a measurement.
{"formula": "MnGeO3", "space_group": "Pbca", "property": "sound speeds, the Debye temperature, and rough estimates of the thermal conductivity", "method": {"name": "Christoffel's equation for sound, starting from the crystal as relaxed in PBEsol", "program": "dft", "run_in": "PBEsol", "by_quantity": ["Debye temperature, longitudinal speed of sound, transverse speed of sound: PBEsol, from the elastic constants"], "in_general": "The elastic constants, from strained cells in the ground state's own method, give the speeds and the Debye temperature. Cahill's model gives the conductivity of a glass, and Slack's formula a rough one for the crystal, with no scattering calculated and the anharmonicity guessed from Poisson's ratio. In our test on 51 measured crystals, with r²SCAN's elastic constants, Slack's was typically off by a factor of 2.6, either way. The ground state's own program gives the stresses. Our own scripts fit the elastic constants to them, and apply the published formulas."}, "caution": "Some of these results are doubtful; see the notes after them.", "values": {"longitudinal_sound_speed_of_a_polycrystal_in_km/s": 5.5, "shear_sound_speed_of_a_polycrystal_in_km/s": 2.79, "Debye_mean_of_the_sound_speeds_in_km/s": 3.12, "highest_sound_speed_in_any_direction_in_km/s": 5.78, "lowest_sound_speed_in_any_direction_in_km/s": 2.53, "acoustic_impedance_of_a_polycrystal_in_MRayl": 26.5, "Debye_temperature_from_the_elastic_constants_in_K": 405, "least_lattice_thermal_conductivity_at_300_K_by_Cahill's_model_in_W/(m_K)": 1.02, "lattice_thermal_conductivity_at_300_K_by_Slack's_formula_in_W/(m_K)": 0.8}, "structure": {"cell": {"a": 5.446, "b": 19.236, "c": 9.233}, "sites": [["Mn", "8c", 0.1355, 0.123, 0.1502], ["Mn", "8c", 0.1494, 0.1222, 0.508], ["Ge", "8c", 0.046, 0.729, 0.6578], ["Ge", "8c", 0.2002, 0.0288, 0.8354], ["O", "8c", 0.0309, 0.6799, 0.1634], ["O", "8c", 0.0503, 0.6893, 0.4881], ["O", "8c", 0.1172, 0.5563, 0.6808], ["O", "8c", 0.1749, 0.5703, 0.9851], ["O", "8c", 0.167, 0.1923, 0.718], ["O", "8c", 0.1963, 0.5629, 0.3358]], "relaxed_in": "PBEsol", "starting_structure": "a calculated one from the Materials Project"}, "notes_on_the_results": {"notes": ["Sound, from the elastic constants by the DFT code's PBEsol: in a polycrystal 5.50 km/s lengthwise and 2.79 in shear, from a bulk modulus of 95.7 GPa, a shear modulus of 37.6 GPa and a density of 4.82 g/cm³. Its acoustic impedance is 26.5 MRayl.", "The three waves' speeds in km/s are 5.71, 2.86 and 2.81 along a; 5.78, 2.87 and 2.81 along b; 4.94, 2.87 and 2.86 along c. Over all directions they range from 2.53 to 5.78.", "Debye temperature: 405 K, from a mean speed of 3.12 km/s, which is over the single crystal's directions and weights the slowest waves most.", "Cahill's model gives 1.02 W/(m K) at 300 K for the conductivity that its lattice would have as a glass, which is roughly the least that it could have.", "Slack's formula gives 0.77 W/(m K) at 300 K, for 80 atoms in the primitive cell and a Grüneisen parameter of 1.95, which is only guessed from Poisson's ratio, 0.33. No scattering of phonons was calculated. That is under the value for a glass, so one of the two estimates has failed here."]}, "run_times": {"this_calculation": ["PBEsol relaxation in a fixed cell for the elastic constants, 6 runs (80 atoms, 135 k-points, spin-polarised, 7 steps): 27 to 66 min each on 32 vCPUs, summing to 3.9 h.", "PBEsol relaxation in a fixed cell for the elastic constants (80 atoms, 135 k-points, spin-polarised, 3 steps): 65 min on 16 vCPUs (Intel Xeon).", "PBEsol single point for the elastic constants (80 atoms, 135 k-points, spin-polarised): 11 min on 16 vCPUs (AMD EPYC).", "Together these used 146 vCPU-hours."]}}